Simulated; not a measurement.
{"formula": "BaAg2GeSe3S", "space_group": "P1", "property": "Seebeck coefficient against doping and temperature", "of": {"carriers": "holes"}, "method": {"name": "Boltzmann equation at a constant relaxation time, on HSE06's bands with spin–orbit coupling, as our own script fitted them to its levels and r²SCAN's", "program": "The DFT code and BoltzTraP2 26.3.1", "known_error": "In our tests on 16 doped crystals with gaps under 1 eV in r²SCAN, it missed 66 measured coefficients by 20 μV/K in the median, and nine in ten by under 70."}, "notes": ["BoltzTraP2 interpolated the bands from 384 k-points that symmetry leaves distinct, and misses further points near the edges by about 1 meV.", "Each mass is that of one parabolic band with as many holes and the same conductivity or Seebeck coefficient.", "The values without an axis are for grains of all orientations side by side. In so low a symmetry the axes are the conductivity's principal ones, which are found anew at each doping and temperature.", "While one sign of carrier conducts, the coefficient depends on how the relaxation time changes with energy, and not on its length. The second set of values has scattering in proportion to the density of states, which in doped crystals missed measurements by more, nearly always falling short, and sometimes had the wrong sign.", "The highest power factor is sought among the dopings of 10¹⁷ to 10²¹ per cm³ that give the coefficient the carriers' own sign, and leave the Fermi level within 0.5 eV of the gap.", "Doping only moves the Fermi level in the static crystal's bands, which is crude at 10²¹ per cm³. Phonon drag and polarons are left out, and whether the crystal can be so doped or so heated isn't calculated.", "The remaining notes are on the crystal's structure and ground state.", "r²SCAN+rVV10 puts Cu's and Ag's filled d levels too high, so such a compound's gap is typically 0.6 to 1.1 eV too narrow, and can close."], "caution": "Some of these results are doubtful; see the notes after them.", "structure": {"cell": {"a": 6.412, "b": 6.456, "c": 6.472, "alpha": 112.32, "beta": 114.46, "gamma": 101.35}, "sites": [["Ag", "1a", 0, 0, 0], ["Ag", "1a", 0.3587, 0.3601, 0.9683], ["Ba", "1a", 0.1812, 0.6716, 0.4926], ["Ge", "1a", 0.6652, 0.178, 0.4909], ["Se", "1a", 0.0225, 0.5324, 0.8766], ["Se", "1a", 0.6435, 0.1465, 0.1062], ["Se", "1a", 0.7098, 0.8253, 0.4944], ["S", "1a", 0.3199, 0.1973, 0.4829]], "relaxed_in": "r²SCAN+rVV10", "starting_structure": "a calculated one from the Open Quantum Materials Database"}, "values": {"net_doping_per_cm3": [1e+18, 1e+19, 1e+20, 1e+21], "seebeck_coefficient_microvolt_per_K": {"300 K": [374, 186, 56, null], "600 K": [465, 271, 106, null], "900 K": [518, 324, 146, null]}, "seebeck_coefficient_with_scattering_by_density_of_states_microvolt_per_K": {"300 K": [323, 143, 31, null], "600 K": [412, 220, 65, null], "900 K": [463, 269, 96, null]}, "seebeck_coefficient_by_axis_microvolt_per_K": {"best conducting": {"300 K": [374, 187, 56, null], "600 K": [466, 271, 106, null], "900 K": [519, 325, 147, null]}, "second": {"300 K": [374, 187, 56, null], "600 K": [465, 271, 106, null], "900 K": [519, 324, 146, null]}, "third": {"300 K": [372, 185, 56, null], "600 K": [464, 270, 105, null], "900 K": [517, 323, 146, null]}}, "conductivity_over_relaxation_time_1e18_per_ohm_m_s": {"300 K": [0.072, 0.72, 6.5, null], "600 K": [0.069, 0.68, 6.3, null], "900 K": [0.065, 0.65, 6.1, null]}, "conductivity_over_relaxation_time_by_axis_1e18_per_ohm_m_s": {"best conducting": {"300 K": [0.09, 0.89, 8.2, null], "600 K": [0.086, 0.85, 7.9, null], "900 K": [0.082, 0.81, 7.6, null]}, "second": {"300 K": [0.083, 0.82, 7.5, null], "600 K": [0.079, 0.78, 7.3, null], "900 K": [0.075, 0.74, 7.0, null]}, "third": {"300 K": [0.045, 0.44, 3.9, null], "600 K": [0.042, 0.42, 3.8, null], "900 K": [0.04, 0.39, 3.7, null]}}, "undoped_seebeck_coefficient_microvolt_per_K": {"600 K": -58, "900 K": -42}, "undoped_seebeck_coefficient_with_scattering_by_density_of_states_microvolt_per_K": {"600 K": 210, "900 K": 161}, "undoped_seebeck_coefficient_by_axis_microvolt_per_K": {"best conducting": {"600 K": -18, "900 K": -22}, "second": {"600 K": 73, "900 K": 57}, "third": {"600 K": -292, "900 K": -206}}, "undoped_conductivity_over_relaxation_time_1e18_per_ohm_m_s": {"600 K": 5.9e-05, "900 K": 0.0042}, "undoped_conductivity_over_relaxation_time_by_axis_1e18_per_ohm_m_s": {"best conducting": {"600 K": 7e-05, "900 K": 0.005}, "second": {"600 K": 6.1e-05, "900 K": 0.0043}, "third": {"600 K": 4.6e-05, "900 K": 0.0032}}, "undoped_carriers_of_each_sign_per_cm3": {"600 K": 410000000000000.0, "900 K": 3.1e+16}, "fermi_level_below_the_valence_band_top_eV": {"300 K": [-0.05, 0.03, 0.18, null], "600 K": [-0.15, -0.02, 0.17, null], "900 K": [-0.28, -0.09, 0.15, null]}, "conductivity_mass_in_electron_masses": {"300 K": [0.39, 0.39, 0.43, null], "600 K": [0.41, 0.41, 0.44, null], "900 K": [0.43, 0.43, 0.46, null]}, "seebeck_mass_in_electron_masses": {"300 K": [0.39, 0.4, 0.41, null], "600 K": [0.4, 0.4, 0.42, null], "900 K": [0.41, 0.41, 0.42, null]}, "highest_power_factor_over_relaxation_time_1e10_W_per_m_K2_s": {"300 K": 2.7, "600 K": 7.3, "900 K": 13}, "doping_at_that_power_factor_per_cm3": {"300 K": 2e+19, "600 K": 6e+19, "900 K": 1e+20}, "seebeck_coefficient_at_that_power_factor_microvolt_per_K": {"300 K": 130, "600 K": 136, "900 K": 137}, "gap_of_these_bands_eV": 1.13}, "ground_state": {"method": "r²SCAN+rVV10", "program": "dft", "energy_above_hull_meV_per_atom": 3, "magnetic_order": "none"}, "notes_on_the_results": {"notes": ["The bands are r²SCAN's, corrected by a fit to HSE06's own levels at 44 k-points. Near the edges the fit misses a point that is left out of it by about 2 meV, on average.", "The bands have a gap of 1.13 eV, against a gap of 0.60 eV in r²SCAN with spin–orbit coupling.", "Within 0.3 eV of their top, the valence bands have maxima at the zone-boundary point k = (0.5, 0.5, −0.5) (one valley). Here k is in the reciprocal axes of the conventional cell. Valleys with a barrier of under 15 meV between them count as one.", "The undoped values hang on the gap, and the coefficient above all on the assumption that electrons and holes have the same relaxation time. At 600 and 900 K the two sets disagree even in its sign, so the bands alone don't settle it. At 600 and 900 K they hold only for a perfect crystal, since a real one's defects can outnumber so few carriers. At 600 K the coefficient can be tens of μV/K off, since the sums count no state over 18 kT from the Fermi level. At 300 K the gap is too wide for the sums to give them.", "A null Seebeck coefficient at one doping is where the Fermi level would lie over 0.5 eV beyond the gap, which wasn't calculated."]}, "run_times": {"this_property": ["r²SCAN single point (8 atoms, 4×4×4 k-mesh): 15 s on 4 vCPUs (AMD EPYC).", "r²SCAN single point (8 atoms, 6×6×6 k-mesh): 13 s on 16 vCPUs (AMD EPYC).", "r²SCAN single point with band energies (8 atoms, 5×5×5 k-mesh, bands at 373 k-points): 25 s on 16 vCPUs (AMD EPYC).", "r²SCAN single point with band energies (8 atoms, 5×5×5 k-mesh, bands at 38 k-points): 31 s on 4 vCPUs (AMD EPYC).", "r²SCAN+SOC single point with band energies, 6 runs (8 atoms, 5×5×5 k-mesh): from 39 s (bands at 14 k-points) to 1.7 min (bands at 70 k-points) on 16 vCPUs, summing to 7.1 min.", "Gaussian-process model of a hybrid's correction to the bands, 3 runs: 1 to 2 s each on 4 vCPUs (AMD EPYC), summing to 4 s.", "HSE06+SOC single point with band energies, 2 runs (8 atoms, 3×3×3 k-mesh, light settings): 1.7 min (bands at 12 k-points) and 3.8 min (bands at 18 k-points) on 16 vCPUs.", "BoltzTraP2, band interpolation and Boltzmann transport (8 atoms, 6 bands, 384 irreducible k-points): 6 s on 4 vCPUs (AMD EPYC).", "BoltzTraP2, band interpolation and search for valleys (8 atoms, 6 bands, 384 irreducible k-points): 4 s on 4 vCPUs (AMD EPYC).", "Together these used 3.6 vCPU-hours."]}}